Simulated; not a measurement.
{"formula": "RbGd(SO4)2·H2O", "space_group": "P2_1/c", "property": "relaxed structure and formation energy", "method": {"name": "r²SCAN", "program": "dft", "known_error": "On oxides and halides in our tests, it missed measured formation enthalpies by 0.07 eV per atom and volumes by 1% on average. Its competing phases and elements may have used any of our builds. Put on one zero, their energies agreed within 0.13 meV per atom in nine of ten, but about one magnetic run in fifty ended in another state."}, "notes": ["The hull is built from a list of measured and predicted phases of these elements, in the same method. Most of those were relaxed by a learned potential and then loosely by DFT, which in a few left the potential's cell as it was.", "A label such as H1 counts that element's sites, in the structure's order.", "The gap in r²SCAN is typically 20 to 30% too narrow, by our tests.", "r²SCAN can choose the wrong magnetic order, or give one to a crystal that really has none."], "caution": "Some of these results are doubtful; see the notes after them.", "values": {"formation_energy_eV_per_atom": -2.013, "energy_above_hull_meV_per_atom": 0, "cohesive_energy_eV_per_atom": 4.74, "band_gap_eV": 4.63, "gap_is_direct": false, "least_direct_gap_eV": 4.65, "density_g_per_cm3": 3.84, "volume_Å3_per_atom": 13.05, "magnetic_order": "ferromagnetic", "kind_of_order_is_decided_in_this_method": false, "net_moment_μB_per_formula_unit": 7.0, "dimensions_of_bonding": 3, "is_polar": false, "nearest_neighbours_Å": {"H–O": 0.97, "S–O": 1.46, "Gd–O": 2.33, "Rb–O": 2.83}, "neighbours": {"Rb": "11 O at 2.83 to 3.56 Å [1 more O at 3.76 Å]", "Gd": "8 O at 2.33 to 2.55 Å", "H1 and H2": "1 O at 0.97 Å, facing 1 O at 2.11 to 2.16 Å (O–H···O 134 to 142°)", "S1 and S2": "4 O at 1.46 to 1.49 Å", "O1": "1 S at 1.49 Å, 1 Gd at 2.43 Å and 2 Rb at 2.93 and 3.56 Å", "O2, O3, O4, O6 and O7": "1 S at 1.47 to 1.49 Å, 1 Gd at 2.35 to 2.55 Å and 1 Rb at 2.99 to 3.15 Å", "O5": "2 H at 0.97 Å (104° apart), 1 Gd at 2.44 Å and 1 Rb at 3.04 Å", "O8": "1 S at 1.46 Å and 1 Rb at 2.83 Å", "O9": "1 S at 1.49 Å, 1 Gd at 2.33 Å and 1 Rb at 3.40 Å"}, "shortest_distances_of_other_pairs_Å": {"Rb–S": 3.64}, "lowest_mixture_of_other_formulas": [{"formula": "RbGd(SO4)2", "space_group": "P2/c", "share_of_atoms": 0.8, "formation_energy_eV_per_atom": -2.25, "structure_is_by_analogy": true}, {"formula": "H2O", "space_group": "Cmc2_1", "share_of_atoms": 0.2, "formation_energy_eV_per_atom": -1.045, "structure_is_from": "the Materials Project"}], "energy_above_that_mixture_meV_per_atom": -4}, "measured": ["The calculation began from the structure of COD 1530702 (Koordinatsionnaya Khimiya 10, 981, 1984).", "Measured: volume 13.02 Å³/atom (diffraction)."], "structure": {"cell": {"a": 10.299, "b": 8.336, "c": 10.473, "beta": 119.42}, "sites": [["Rb", "4e", 0.2073, 0.1591, 0.1797], ["Gd", "4e", 0.255, 0.64, 0.039], ["H", "4e", 0.4434, 0.5598, 0.638], ["H", "4e", 0.3278, 0.5178, 0.4792], ["S", "4e", 0.057, 0.6357, 0.184], ["S", "4e", 0.4944, 0.2058, 0.5977], ["O", "4e", 0.069, 0.7398, 0.5877], ["O", "4e", 0.0857, 0.707, 0.324], ["O", "4e", 0.0957, 0.0677, 0.3883], ["O", "4e", 0.1678, 0.5112, 0.2041], ["O", "4e", 0.342, 0.5834, 0.5619], ["O", "4e", 0.3784, 0.6202, 0.9016], ["O", "4e", 0.4048, 0.0901, 0.6302], ["O", "4e", 0.4027, 0.2119, 0.9593], ["O", "4e", 0.4447, 0.677, 0.2795]], "relaxed_in": "r²SCAN", "before_relaxation": {"source": "a measured one from the Crystallography Open Database", "space_group": "P2_1/c", "cell": {"a": 10.265, "b": 8.37, "c": 10.443, "beta": 119.49}, "sites": [["Rb", "4e", 0.21, 0.1627, 0.182], ["Gd", "4e", 0.2555, 0.6418, 0.0367], ["H", "4e", 0.27, 0.63, 0.567], ["H", "4e", 0.31, 0.55, 0.462], ["S", "4e", 0.0555, 0.6371, 0.1822], ["S", "4e", 0.4974, 0.2025, 0.6008], ["O", "4e", 0.0663, 0.7424, 0.5833], ["O", "4e", 0.0808, 0.7112, 0.3185], ["O", "4e", 0.0959, 0.0671, 0.3904], ["O", "4e", 0.1706, 0.5165, 0.2087], ["O", "4e", 0.333, 0.5797, 0.5519], ["O", "4e", 0.3718, 0.6199, 0.893], ["O", "4e", 0.4051, 0.0864, 0.6259], ["O", "4e", 0.4113, 0.2166, 0.9618], ["O", "4e", 0.4494, 0.6821, 0.2774]]}}, "notes_on_the_results": {"notes": ["DFT reaches this structure both by itself and after a learned potential has taken the relaxation's first steps. No distortion of lower symmetry was looked for, except any that an order of spins or orbitals brings, so the crystal may be unstable against one.", "The lowest orders that were compared lie within 1 meV per magnetic atom of each other, so in this method the crystal would order only below about 10 K, if at all, unless other pairs of spins couple more strongly.", "Through its 8 O, Gd shares an edge with 1 S, and corners with 5 S. Through its 4 O, S1 shares an edge with 1 Gd, and corners with 2 Gd. Through its 4 O, S2 shares corners with 3 Gd. That count leaves out Rb.", "The formation energy is relative to bcc Rb, ferromagnetic hcp Gd, H₂ molecules, orthorhombic S₈ and O₂ molecules.", "The magnetic order is undecided, since the lowest states are too close to rank with confidence.", "The band gap runs from the top of the valence bands at a point near k = (0.09, 0, 0.15) in the majority spin to the bottom of the conduction bands at the zone-boundary point k = (0.5, 0.5, 0) in the other. The least direct gap within one spin lies at a point near k = (0.11, 0, 0.11). Here k is in the reciprocal axes of the conventional cell."]}, "run_times": {"relaxation_and_ground_state": ["The learned potential PET-OMat, first guess at the structure, which DFT may not use (60 atoms): 19 s on 4 vCPUs (Intel Xeon).", "r²SCAN single point, 21 runs (spin-polarised): from 15 s (60 atoms, 24 k-points, light settings) to 3.4 min (60 atoms, 60 k-points) on 16 vCPUs, summing to 19 min.", "r²SCAN relaxation, 2 runs (60 atoms, spin-polarised): 2.3 min (16 k-points, 14 steps) and 2.4 min (8 k-points, 20 steps) on 16 vCPUs (Intel Xeon).", "r²SCAN single point with band energies, 2 runs (60 atoms, 60 k-points, spin-polarised): 1.8 min (bands at 36 k-points) and 2.5 min (bands at 60 k-points) on 16 vCPUs (Intel Xeon).", "Together these used 7.4 vCPU-hours."]}}